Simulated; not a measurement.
{"formula": "BiScRuO6", "space_group": "P-31c", "property": "magnetic ground state among collinear orders", "method": {"name": "r²SCAN", "program": "dft", "known_error": "On oxides and halides that come out as metals without a U in our tests, it told rightly whether a magnet has a net moment or is an antiferromagnet in 25 of 44, and gave moments to 32 of 38 that have no magnetic order. Its competing phases and elements may have used one too. Put on one zero, their energies agreed within 0.13 meV per atom in nine of ten, but about one magnetic run in fifty ended in another state."}, "notes": ["The moments are spins alone, and a site's is that within a sphere whose radius is about 0.4 of its atom's shortest bond. That holds only a third to three quarters of a 4d or 5d ion's spin.", "The values with spin–orbit coupling rest on a further run, with no atom moved and the spins started along c. All the others leave it out.", "The polarisation is averaged over about 0.1 eV.", "Without a U, r²SCAN can turn an insulating oxide or halide with moments into a metal.", "The magnetic orders were compared without spin–orbit coupling, which is strong on Ru, and can change which is lowest.", "r²SCAN can give a metal moments that are too large, or that the real one lacks, and can choose the wrong order."], "caution": "Some of these results are doubtful; see the notes after them.", "values": {"magnetic_order": "ferromagnetic", "kind_of_order_is_decided_in_this_method": true, "net_moment_μB_per_formula_unit": 2.16, "magnetisation_T": 0.22, "site_moments_μB": {"Bi": -0.04, "Ru": 1.31, "O": 0.06}, "spin_polarisation_at_fermi_level_percent": 60, "with_spin_orbit": {"sizes_of_spin_moments_μB": {"Ru": 1.31}, "net_spin_moment_μB_per_formula_unit": 2.18}, "without_it_on_the_same_k_points": {"sizes_of_spin_moments_μB": {"Ru": 1.32}, "net_spin_moment_μB_per_formula_unit": 2.19}, "list_of_orders": [{"order": "parallel spins", "energy_meV_per_magnetic_atom": 0}, {"order": "spins opposed in 2/3 of the Ru–Ru pairs at 5.25 Å and 2/3 at 5.61 Å", "energy_meV_per_magnetic_atom": 32}, {"order": "spins opposed in none of the Ru–Ru pairs at 5.25 Å and half at 5.61 Å", "energy_meV_per_magnetic_atom": 34}, {"order": "spins opposed in 2/3 of the Ru–Ru pairs at 5.25 Å and half at 5.61 Å", "energy_meV_per_magnetic_atom": 48}]}, "structure": {"cell": {"a": 5.252, "c": 9.449}, "sites": [["Bi", "2b", 0, 0, 0], ["Sc", "2c", "1/3", "2/3", 0.25], ["Ru", "2d", "2/3", "1/3", 0.25], ["O", "12i", 0.0206, 0.3683, 0.635]], "relaxed_in": "r²SCAN", "starting_structure": "a calculated one from the Alexandria database"}, "ground_state": {"method": "r²SCAN", "program": "dft", "energy_above_hull_meV_per_atom": 46}, "notes_on_the_results": {"notes": ["By their coarse meshes of k-points, the list's energies can be several meV off.", "This is the lowest state found from seven collinear starts. The list's distances and energies, per Ru, are from rougher runs with fewer k-points, on the structure relaxed from parallel spins. With the two compared states relaxed and with the full k-points, the best other state lies 28 meV per Ru higher. The list leaves out further states, from +53 up."]}}